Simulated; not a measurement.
{"formula": "Sc2MgRuC", "space_group": "P4/mmm", "property": "plasma frequency and Fermi velocity", "method": {"name": "r²SCAN", "program": "The DFT code and BoltzTraP2 26.3.1", "known_error": "In our tests on 28 metals, its plasma frequencies missed the measured ones by 13% in the median and were mostly too high, most of all in the magnets Fe and FeSn, at 1.7 and 2.6 times the measured."}, "notes": ["BoltzTraP2 interpolated the bands from 548 irreducible k-points. The sums over the Fermi surface are at 300 K, without spin–orbit coupling. The plasma frequency is Drude's, unscreened. All electrons are taken to have one mean free path λ, which isn't calculated. Correlations that make electrons heavier are left out."], "structure": {"cell": {"a": 4.621, "c": 3.913}, "sites": [["Sc", "2e", 0, 0.5, 0.5], ["Mg", "1a", 0, 0, 0], ["Ru", "1c", 0.5, 0.5, 0], ["C", "1d", 0.5, 0.5, 0.5]], "relaxed_in": "r²SCAN", "starting_structure": "a calculated one from the Alexandria database"}, "values": {"plasma_frequency_eV": 2.92, "rms_fermi_velocity_1e5_m_per_s": 4.22, "resistivity_times_mean_free_path_1e-16_ohm_m2": 26.3, "lowest_plasma_frequency_eV": 2.75, "highest_plasma_frequency_eV": 3.22, "resistivity_times_mean_free_path_along_best_axis_1e-16_ohm_m2": 24.6, "resistivity_times_mean_free_path_along_worst_axis_1e-16_ohm_m2": 27.2}, "ground_state": {"method": "r²SCAN", "program": "dft", "energy_above_hull_meV_per_atom": 37, "magnetic_order": "none"}, "notes_on_the_results": {"notes": ["The plasma frequency is 2.75 eV in the ab plane and 3.22 along c, with a root mean square of 2.92. On their own k-mesh, these sums have 0.31 states per eV and atom at the Fermi level.", "The resistivity times λ is 27.2 × 10⁻¹⁶ Ω m² in the ab plane and 24.6 along c, with a harmonic mean of 26.3."]}, "run_times": {"this_property": ["r²SCAN single point with band energies, 4 runs (5 atoms, 500 k-points): from 11 s (bands at 231 k-points) to 16 s (bands at 320 k-points) on 4 vCPUs (AMD EPYC), summing to 52 s.", "r²SCAN single point with band energies (5 atoms, 500 k-points, bands at 548 k-points): 6 s on 16 vCPUs (AMD EPYC).", "BoltzTraP2, band interpolation and Boltzmann transport, 3 runs (5 atoms, 5 bands): from 4 s (90 irreducible k-points) to 6 s (548 irreducible k-points) on 4 vCPUs (AMD EPYC), summing to 15 s.", "Together these used 6.1 vCPU-minutes."]}}